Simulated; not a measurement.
{"formula": "CrNbS5", "space_group": "P2_1/m", "property": "lattice thermal conductivity", "of": {"temperature_K": 600}, "method": {"name": "the phonons' Boltzmann equation with three-phonon, four-phonon and isotope scattering but none by electrons or spins, and wave-like tunnelling between branches, on forces from r²SCAN+rVV10", "program": "The DFT code, phono3py 4.13 and FourPhonon 1.3, with our own scripts for the force constants", "known_error": "In our test on six metals, against the lattice's part in published calculations that have the electrons' scattering, three came within 15% and three were about 2 to 4 times too high, and four carbides and nitrides that we checked for their high values were 4 to 9 times too high."}, "notes": ["The crystal is taken as perfectly ordered, and any mixing of its elements on one kind of site, as in a solid solution, would usually lower the conductivity, and greatly if their masses differ widely.", "The conductivity is a mean over directions, for the perfect lattice as it is at 0 K, whether or not that survives to this temperature.", "The force constants were fitted to the forces in 100 randomly displaced supercells, without the long-range forces of Born charges, which need a gap.", "Across weak bonds the value is the least sure: in three layered crystals, other random supercells moved it by 11 to 24%, and the ratio of the best direction to the worst by up to 37%.", "The forces are those of the ferromagnetic state that was calculated, at 0 K. Heat that the spins carry is left out, and so is their scattering of phonons. That scattering would lower the lattice's part, above all where the spins are disordered.", "The strongest bonds set the cubic forces' share, which says little of a loosely held atom.", "The carriers' medians are weighted by the heat that each mode carries, and that of the free path needn't be the product of the other two. These medians follow whichever modes still carry the heat, so more scattering can raise them.", "The carriers' speed along a direction is only its part that way, and the figures that name no direction are of the mean.", "Branches are counted from the lowest at each wavevector.", "The phonons' mesh has 595 wavevectors, and a listed mode's share of the heat is that of all its equivalent wavevectors together. The modes nearest Γ also stand for the longer waves that the mesh misses, so their shares, and those of the lowest frequencies, depend on the mesh.", "Tunnelling between branches is in the conductivity, and is left out of the shares of the heat and of the medians.", "An element's sites are numbered in the order in which the structure lists them.", "The heat capacity and the diffusivity too are the vibrations' alone.", "The supercells' electrons are smeared by 0.2 eV, which weakens any anomaly that comes from the Fermi surface.", "Wavevectors q are in the reciprocal axes of the conventional cell.", "The remaining notes are on the crystal's structure and ground state.", "Without a U, r²SCAN+rVV10 can turn an insulating sulfide or selenide with moments into a metal, as r²SCAN did GaV₄S₈ in our tests, though most such metals had no gap in HSE06 either.", "r²SCAN+rVV10 can give a metal moments that are too large, or that the real one lacks, and can choose the wrong order."], "caution": "The crystal's structure or ground state is in some doubt; see the notes after the results.", "structure": {"cell": {"a": 8.683, "b": 3.394, "c": 9.926, "beta": 116.26}, "sites": [["Cr", "2e", 0.0752, 0.25, 0.3981], ["Nb", "2e", 0.7699, 0.25, 0.86], ["S", "2e", 0.0153, 0.25, 0.1344], ["S", "2e", 0.1365, 0.25, 0.6499], ["S", "2e", 0.3421, 0.25, 0.0162], ["S", "2e", 0.4699, 0.25, 0.2478], ["S", "2e", 0.7242, 0.25, 0.5868]], "relaxed_in": "r²SCAN+rVV10", "starting_structure": "a calculated one from the Alexandria database"}, "values": {"conductivity_W_per_m_K": 3.7, "conductivity_by_axis_W_per_m_K": {"a": 1.5, "b": 7.3, "c": 2.8}, "principal_conductivities_W_per_m_K": [1.1, 2.8, 7.3], "isotopically_pure_conductivity_W_per_m_K": 3.7, "conductivity_in_100_nm_grains_W_per_m_K": 2.9, "conductivity_by_axis_within_one_100_nm_grain_W_per_m_K": {"a": 1.0, "b": 6.0, "c": 2.0}, "frequency_below_which_heat_is_carried_in_100_nm_grains_cm-1": {"50%": 80, "90%": 164}, "percent_of_heat_by_the_lowest_three_branches_in_100_nm_grains": 60, "lattice_thermal_diffusivity_mm2_per_s": 1.7, "isochoric_heat_capacity_MJ_per_m3_K": 2.13, "heat_carriers": {"median_free_path_nm": 17, "median_speed_km_per_s": 2.5, "median_lifetime_ps": 6.6, "percent_of_heat_capacity_that_carries_half_the_heat": 2.2}, "heat_carriers_along_the_best_direction": {"median_speed_km_per_s": 2.3, "median_lifetime_ps": 5.4, "percent_of_heat_capacity_that_carries_half_the_heat": 2.3}, "heat_carriers_along_the_worst_direction": {"median_speed_km_per_s": 1.6, "median_lifetime_ps": 17, "percent_of_heat_capacity_that_carries_half_the_heat": 0.17}, "frequency_below_which_heat_is_carried_cm-1": {"50%": 68, "90%": 151}, "percent_of_heat_by_frequency_cm-1": {"0 to 25": 10, "25 to 50": 28, "50 to 75": 16, "75 to 100": 16, "100 to 125": 13, "125 to 150": 6, "150 to 175": 3, "175 to 200": 1, "200 to 225": 1, "225 to 250": 1, "over 250": 4}, "percent_of_heat_by_branch": {"1": 23, "2": 22, "3": 22, "4": 6, "5": 5, "6": 3, "7 to 42": 19}, "modes_that_carry_the_most_heat": [{"branch": 3, "at": "q = (0, 1/17, 0)", "equivalent_wavevectors": 2, "frequency_cm-1": 34, "speed_km_per_s": 5.6, "lifetime_ps": 25, "percent_of_heat": 2.0}, {"branch": 3, "at": "q = (1/7, 1/17, 2/35)", "equivalent_wavevectors": 4, "frequency_cm-1": 41, "speed_km_per_s": 4.7, "lifetime_ps": 16, "percent_of_heat": 1.8}, {"branch": 3, "at": "q = (1/7, 1/17, −1/7)", "equivalent_wavevectors": 4, "frequency_cm-1": 44, "speed_km_per_s": 5.0, "lifetime_ps": 16, "percent_of_heat": 1.8}, {"branch": 3, "at": "q = (1/7, 0, −1/7)", "equivalent_wavevectors": 2, "frequency_cm-1": 27, "speed_km_per_s": 4.2, "lifetime_ps": 38, "percent_of_heat": 1.8}, {"branch": 3, "at": "q = (0, 1/17, 1/5)", "equivalent_wavevectors": 4, "frequency_cm-1": 46, "speed_km_per_s": 4.6, "lifetime_ps": 15, "percent_of_heat": 1.5}, {"branch": 2, "at": "q = (1/7, 1/17, −1/7)", "equivalent_wavevectors": 4, "frequency_cm-1": 25, "speed_km_per_s": 2.9, "lifetime_ps": 27, "percent_of_heat": 1.1}, {"branch": 2, "at": "q = (0, 1/17, 0)", "equivalent_wavevectors": 2, "frequency_cm-1": 18, "speed_km_per_s": 3.3, "lifetime_ps": 37, "percent_of_heat": 1.0}, {"branch": 2, "at": "q = (1/7, 0, 2/35)", "equivalent_wavevectors": 2, "frequency_cm-1": 20, "speed_km_per_s": 2.9, "lifetime_ps": 38, "percent_of_heat": 1.0}], "heat_capacity_weighted_anharmonic_linewidth_percent_of_frequency": 1.8, "cubic_forces_at_classical_thermal_displacements_percent_of_harmonic": 24, "four_phonon_percent_of_heat_carrying_phonons_scattering": 8, "tunnelling_percent_of_conductivity": 6}, "ground_state": {"method": "r²SCAN+rVV10", "program": "dft", "energy_above_hull_meV_per_atom": 4, "magnetic_order": "ferromagnetic", "kind_of_order_is_decided_in_this_method": false}, "notes_on_the_results": {"notes": ["The direction of the lowest principal value lies 5° from the normal to b and c.", "In r²SCAN+rVV10 the crystal has no gap, or one of under 0.1 eV. Heat that electrons carry, which is most of a good metal's, is left out, and so is their scattering of phonons. In our test, InAs, InSb and black phosphorus, whose calculated gaps are under 0.1 eV, came within 13% of their measured conductivities. Cu, TiC and θ-TaN came within 15% of the lattice's part in published calculations that have that scattering, but W was 4 times as high. Al was about 2 to 3.5 times as high as published even without it. TiN, HfN, TaC and NbC, which were checked for their high values, were 4 to 9 times as high as published lattice parts.", "The conductivity would be 10% higher without four-phonon scattering, and 2% lower in the relaxation-time approximation.", "Our own correction for the longest sound waves, which phono3py's mesh samples poorly, gives 9% of the conductivity.", "The grains' walls are taken to scatter every phonon. The conductivity in grains includes 0.21 W/(m K) of tunnelling, which was calculated again with the walls' scattering added to the modes' widths. The values by axis within one grain include tunnelling.", "Tunnelling isn't calculated again for the mean values without four-phonon scattering and with one isotope of each element, but is held at 0.21 W/(m K).", "By the fitted force constants, the lowest optical mode at Γ is 79 cm⁻¹, with 63% of its kinetic energy on S (24% on S4 and 16% on S3), 22% on Nb and 15% on Cr; and the lowest mode of the waves that double the cell, at q = (0, 0, 1/2), is 34 cm⁻¹, with 61% of its kinetic energy on S (17% on S4 and 16% on S2), 25% on Cr and 14% on Nb. Under 40 cm⁻¹ the fit can be off by tens of cm⁻¹, and can hide a weak instability. A mode can be low because its atoms are heavy, so these shares needn't show which atom is held most loosely.", "A separate calculation of its harmonic spectrum, by frozen waves, found no imaginary mode at its own wavevectors.", "The remaining notes are on the crystal's structure and ground state.", "The magnetic order is undecided, since the lowest states are too close to rank with confidence."]}, "run_times": {"this_property": ["Drawing of randomly displaced supercells: 2 s on 4 vCPUs (AMD EPYC).", "r²SCAN+rVV10 single point, 104 runs (spin-polarised): from 24 s (42 atoms, 3×3×3 k-mesh) to 3.7 min (70 atoms, 18 k-points) on 16 vCPUs, summing to 2.3 h.", "phono3py and FourPhonon, phonon Boltzmann transport with three-phonon scattering and randomly sampled four-phonon processes, after a fit of force constants to given forces (14 atoms, 595 three-phonon q-points): 6.2 min on 16 vCPUs (Intel Xeon).", "Together these used 38 vCPU-hours."]}}